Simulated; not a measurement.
{"formula": "ZnSe", "space_group": "P6_3mc", "property": "point defect", "of": {"defect": "Se on Zn's site"}, "method": {"name": "r²SCAN supercell at one k-point, searched from several starting structures in PBEsol, corrected for its size, and set against HSE06's band edges", "program": "VASP 6.6.1, with our DFT code for the band edges and the permittivity, and pydefect 0.10.1 for the correction", "known_error": "This sort of defect wasn't checked systematically, but donors' levels deeper than 0.1 eV were 0.4 eV from measured ones on average, and anion vacancies' 0.6 eV; formation energies were 0.5 eV off for Schottky and Frenkel pairs, nearly all in halides, and a like calculation of neutral oxygen vacancies was 0.8 eV off."}, "notes": ["Charges from +4 to −2 were calculated, in a supercell of 48 atoms whose images lie 10.4 Å apart. There, at one mean-value k-point, away from Γ, VASP relaxed 25 defect structures with PBEsol, and then, with r²SCAN, the best at each charge that the defect held. A relaxation stops, often at its first step in the second functional, once it is predicted to gain under 4 meV more in the first or 8 meV in the second, and that gain is counted. One that runs out of steps may have up to 50 meV left. The size correction (after Kumagai and Oba) uses a static permittivity of 9.1 to 9.6 by axis.", "The remaining notes are on the crystal's structure and ground state.", "The gap in r²SCAN is typically 20 to 30% too narrow, by our tests."], "caution": "Some of these results are doubtful; see the notes after them.", "values": {"host_band_gap_eV": 2.46, "stable_charges": [2, 1, 0, -1, -2], "transition_levels": [{"charges": "+2/+1", "above_valence_band_eV": 0.16, "below_conduction_band_eV": 2.3}, {"charges": "+1/0", "above_valence_band_eV": 0.57, "below_conduction_band_eV": 1.89}, {"charges": "0/-1", "above_valence_band_eV": 1.82, "below_conduction_band_eV": 0.64}, {"charges": "-1/-2", "above_valence_band_eV": 1.85, "below_conduction_band_eV": 0.6}], "formation_energy_with_fermi_level_at_valence_band_top_eV": {"+2": 1.02, "+1": 1.18, "0": 1.75, "-1": 3.57, "-2": 5.42}, "formation_energy_with_fermi_level_in_mid_gap_eV": 1.75, "growth_for_these_energies": {"favours_the_defect": "most", "chemical_potentials_from_elements_at_0_K_eV": {"Se": 0.0, "Zn": -1.69}, "in_equilibrium_with": ["elemental Se"]}, "opposite_growth": {"chemical_potentials_from_elements_at_0_K_eV": {"Se": -1.69, "Zn": 0.0}, "in_equilibrium_with": ["elemental Zn"], "adds_to_formation_energy_eV": 3.39}, "unpaired_electrons": {"+2": 0, "+1": 1, "0": 0, "-1": 1, "-2": 0}, "capture_of_a_carrier": {"charge_before": -1, "captures": "hole", "zero_phonon_line_eV": 1.82, "relaxation_energy_eV": 0.94, "mean_phonon_energy_meV": 13, "huang_rhys_factor": 72.1, "classical_barrier_to_nonradiative_capture_eV": 0.21, "emission_peak_if_radiative_eV": 0.88, "emission_width_at_300_K_eV": 0.52}}, "structure": {"cell": {"a": 4, "c": 6.57}, "sites": [["Zn", "2b", "1/3", "2/3", 0], ["Se", "2b", "1/3", "2/3", 0.374]], "relaxed_in": "r²SCAN", "starting_structure": "a measured one from the Crystallography Open Database"}, "ground_state": {"method": "r²SCAN", "program": "our DFT code", "energy_above_hull_meV_per_atom": 0, "magnetic_order": "none"}, "notes_on_the_results": {"notes": ["Aligned by the mean electrostatic potential, HSE06's valence-band top lies 0.33 eV below r²SCAN's, and its conduction-band bottom 0.21 eV above r²SCAN's, whose gap is 1.92 eV with the supercell's settings. Unless it is said below, a deep level stays put while those edges move, so its depth changes by that edge's shift.", "At a charge of +2, it has 4 Se at 2.55 to 2.64 Å, where Zn had 4 Se at 2.45 Å. At a charge of +1, with one unpaired electron and 80% of the atoms' spin on two Se, it has 4 Se at 2.55 to 3.03 Å, where Zn had 4 Se at 2.45 Å, and lies 0.5 Å off the site. At a charge of 0, it has 3 Se at 2.55 Å, where Zn had 4 Se at 2.45 Å (of which 1 Se is now 3.32 Å away), and lies 0.9 Å off the site. At a charge of −1, with one unpaired electron and 57% of the atoms' spin on one Se, it has 3 Se at 2.51 to 3.02 Å, where Zn had 4 Se at 2.45 Å (of which 1 Se is now 3.38 Å away), and lies 1.1 Å off the site. At a charge of −2, it has 1 Zn at 2.40 Å and 2 Se at 2.44 to 2.71 Å, where Zn had 4 Se at 2.45 Å (of which 2 Se are now 3.41 Å away), and lies 1.4 Å off the site, and one Se atom has moved 0.8 Å away from the defect's site.", "At a charge of −1 the defect can capture a hole from the valence-band top, which frees 1.82 eV. The atoms then move, by 11.8 amu^½ Å in mass-weighted distance, and give 0.94 eV to phonons, so the emission peaks at 0.88 eV. Of that relaxation, 0.09 eV is the correction for the cell's size, mostly for the ions' polarisation beyond it. The motion and its forces are only those within the cell. By the forces that set off that motion, the phonons' mean energy is 13 meV, and so the Huang–Rhys factor is 72. That makes the band 0.26 eV wide at half its height in the cold, and 0.52 eV at 300 K. The two states' parabolas cross 0.21 eV up, which is the classical barrier to capture without light. Any error in HSE06's gap passes into these energies. Stiff modes rule the phonons' mean energy, so the Huang–Rhys factor is a lower bound. In our tests in GaN, this method's emission peaks were 0.15 to 0.9 eV too low.", "That near the valence-band top, and at so high a charge, (+2/+1) may not lie in the gap at all, given the error of the correction for the cell's size.", "The level (+2/+1) lies inside r²SCAN's own valence band, and would leave the gap if it moved with that edge to HSE06's. The charge −1 is stable by only 0.02 eV, which is within this method's error, so it may not be stable at all. Only the nearest neighbours are listed, so longer bonds may be left out. HSE06 often makes so wide a gap too narrow, by a few tenths of an eV or, in the widest, by over 2 eV, so levels may lie further from one edge or both than is given, and one just inside the true gap may be missed. The edges' error also passes into the formation energies of charged states, and of those with a shallow or localised carrier.", "Another form of this crystal is 4 meV per atom lower, so this one may be unstable to a distortion that this supercell can't hold."]}, "run_times": {"this_property": ["Our DFT code, r²SCAN single point (4 atoms, 144 k-points): 6 s on 4 vCPUs (AMD EPYC).", "Our DFT code, HSE06 single point (4 atoms, 144 k-points): 9 s on 16 vCPUs (AMD EPYC).", "Our DFT code, r²SCAN single point with band energies (4 atoms, 245 k-points, bands at 4 k-points): 7 s on 4 vCPUs (AMD EPYC).", "Our DFT code, r²SCAN DFPT Γ-point phonons, permittivity and Born charges with their ground state (4 atoms, 196 k-points, further k-points of its own for the field's response): 37 s on 4 vCPUs (AMD EPYC).", "pydefect, finite-size charge corrections, 24 runs: 2 to 3 s each on 4 vCPUs, summing to 50 s.", "Its runs, timed or not, include those on the perfect crystal, and any on an element, but not those behind its hull of competing phases."]}}